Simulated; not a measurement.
{"formula": "ZrTi3Fe4", "space_group": "P4/mmm", "property": "magnetic ordering temperature, exchange couplings and magnons", "method": {"name": "r²SCAN linear response, with a classical Monte Carlo", "program": "The DFT code and UppASD 6.0.2"}, "notes": ["The spins are turned slightly, with all the electrons free to relax, and the energy is mapped on E = −Σ J e·e over pairs of unit vectors, so a positive J favours parallel spins.", "The Curie–Weiss temperature is much rougher than an ordering temperature, and can have the wrong sign where couplings compete.", "A coupling's neighbours are the number of such pairs that an atom of its first site has, on average.", "An element's sites are numbered as they come in the structure.", "The remaining notes are on the crystal's structure and ground state.", "r²SCAN puts the magnetic metals Cr, Fe and Co too low in energy beside many of their compounds, so one that has been made can seem unstable, most of all where that element is among its competing phases.", "r²SCAN can give a metal moments that are too large, or that the real one lacks, and can choose the wrong order."], "caution": "Some of these results are doubtful; see the notes after them.", "structure": {"cell": {"a": 4.333, "c": 6.126}, "sites": [["Zr", "1a", 0, 0, 0], ["Ti", "1b", 0, 0, 0.5], ["Ti", "1c", 0.5, 0.5, 0], ["Ti", "1d", 0.5, 0.5, 0.5], ["Fe", "4i", 0, 0.5, 0.2596]], "relaxed_in": "r²SCAN", "starting_structure": "a calculated one from the Alexandria database"}, "values": {"curie_temperature_K": 1140, "mean_field_temperature_K": 1380, "curie_weiss_temperature_K": 1380, "model_keeps_the_order": true, "magnon_bandwidth_meV": 612, "mean_spins_by_hirshfeld_partitioning_μB": {"Fe": 1.7}, "chief_couplings": [{"pair": "Fe–Fe", "distance_Å": 2.95, "neighbours": 1, "J_meV": 40.9}, {"pair": "Fe–Fe", "distance_Å": 3.06, "neighbours": 4, "J_meV": 41.0}, {"pair": "Fe–Fe", "distance_Å": 3.18, "neighbours": 1, "J_meV": 43.3}, {"pair": "Fe–Fe", "distance_Å": 4.25, "neighbours": 4, "J_meV": 3.5}, {"pair": "Fe–Fe", "distance_Å": 4.33, "neighbours": 2, "J_meV": 3.5}, {"pair": "Fe–Fe", "distance_Å": 4.33, "neighbours": 2, "J_meV": 0.9}, {"pair": "Fe–Fe", "distance_Å": 6.13, "neighbours": 6, "J_meV": 11.6}]}, "ground_state": {"method": "r²SCAN", "program": "dft", "energy_above_hull_meV_per_atom": 76, "magnetic_order": "ferrimagnetic"}, "notes_on_the_results": {"notes": ["In this calculation it is a metal. The moments on Zr (0.80 μB), Ti1 (1.16 μB), Ti2 (1.23 μB) and Ti3 (1.15 μB) count as induced, and not as spins. Induced moments are by Hirshfeld's partitioning. The spins of Fe are given the atoms' own moments, by Hirshfeld's partitioning, since the DFT code's figure for the moment that turns with each is much smaller, or of the other sign. The magnons depend on that choice, and are rough.", "All of one atom's couplings add up to: Fe +357 meV. The model fades them out between 12 and 24 Å, and each sum is of the faded ones, though the chief couplings are given whole.", "In the model this order is stable against every small turn, so no spiral, canting or other order lies lower.", "The magnons are from linear spin-wave theory without anisotropy, and the stiffness D of ħω = Dq² is 3300 meV Å². That is an exchange stiffness A of 28 pJ/m. The stiffness is for the crystal's own net moment, which is 0.36 times the sum of the model's spins. With the two so far apart, neither stiffness is given as a value. The higher magnons would be broadened by the electrons' spin flips.", "The response is on a k-mesh of 864 points, with a smearing of 0.1 eV.", "A metal's distant couplings converge slowly. In our test on 142 metals of up to 16 atoms, by the force theorem, a k-mesh 1.5 times as fine, with the couplings faded out by 36 Å, changed the mean-field temperature by a median 1%. It changed those stiffnesses and magnon speeds that we would give as values by a median 3%, and one in ten by over 14%, and it reversed the order's stability against small turns in 9 of the metals."]}, "run_times": {"this_property": ["r²SCAN single point (8 atoms, 150 k-points, spin-polarised, light settings): 7 s on 4 vCPUs (Intel Xeon).", "r²SCAN single point with exchange couplings (8 atoms, 864 k-points, spin-polarised): 12 min on 8 vCPUs (Intel Xeon).", "UppASD, classical Heisenberg Monte Carlo temperature scan with the model's ground state and spin waves (4 spins and 4,004 couplings per cell, supercells of some thousands of spins): 12 min on 4 vCPUs (AMD EPYC).", "Together these used 2.4 vCPU-hours."]}}